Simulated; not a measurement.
{"formula": "Rb2Zn2SbAs", "space_group": "P-6m2", "property": "orbital make-up of the electronic states", "method": {"name": "r²SCAN+rVV10, with Löwdin's projections of the states", "program": "our DFT code", "known_error": "In our tests on 61 crystals, our DFT code and VASP agreed within 0.05 eV on a centre and 1 point on a share nine times in ten, but another choice of orbitals often changes a share by 10 to 60% of itself, and typically moves a centre by 0.1 eV, or by 0.3 for an early metal's d and 0.7 for a metal's p."}, "notes": ["Our DFT code projects the states on free atoms' orbitals, made orthogonal by Löwdin's method, and our own script averages over energy, so counts and shares are approximate.", "A shell's centre is the mean energy of the middle 80% of its filled states, over all its element's atoms, and its marks are the means around their 10% and 90% points. Its count includes its share of the bonds, so a formally empty shell has one too.", "In our tests against measurement (in arXiv:1505.05245 and arXiv:2007.11150), r²SCAN put the d states of Zn and Cd 1.6 to 3.2 eV too high.", "Energies are from the Fermi level, and states are counted down to −17 eV. A shell may have gaps between its marks, so its centre is a mean and needn't be a level. Weight in a distant band can pull a mark far out, and the centre too.", "Densities of states are of both spins, and are converged to about 5%, except beside narrow peaks and in dips. Those at the Fermi level are averaged over about 0.1 eV, so beside a steep edge they take in its tail.", "The empty d shell of Rb isn't projected on, though those of Ca, Sr and Ba are. So the other atoms' figures take in part of that weight, and can read up to about a fifth higher than they would beside one of those three.", "The rest of the states lies in shells that aren't named, such as most elements' outer s, or in no orbital, as between the atoms. Most metals' empty p shells aren't projected on, so their neighbours' counts and shares take in part of that weight.", "These states are calculated without spin–orbit coupling, which would split Rb 4p and Sb 5p."], "caution": "The crystal's structure or ground state is in some doubt; see the notes after the results.", "values": {"filled_shells": {"Rb 4p": {"electrons_per_atom": 6.0, "centre_eV": -12.16, "lower_mark_eV": -12.3, "upper_mark_eV": -12.0}, "Zn 3d": {"electrons_per_atom": 10.0, "centre_eV": -7.47, "lower_mark_eV": -7.6, "upper_mark_eV": -7.2}, "Sb 5s": {"electrons_per_atom": 1.8, "centre_eV": -9.22, "lower_mark_eV": -10.1, "upper_mark_eV": -5.2}, "Sb 5p": {"electrons_per_atom": 4.7, "centre_eV": -2.13, "lower_mark_eV": -5.1, "upper_mark_eV": -0.9}, "As 4s": {"electrons_per_atom": 1.8, "centre_eV": -10.59, "lower_mark_eV": -11.4, "upper_mark_eV": -7.5}, "As 4p": {"electrons_per_atom": 4.6, "centre_eV": -2.26, "lower_mark_eV": -5.0, "upper_mark_eV": -1.2}}, "states_at_the_fermi_level_per_eV_per_atom": 0.009, "mean_states_per_eV_per_atom_in_ranges_from_the_fermi_level": {"−1.5 to 0 eV": 0.4, "−0.3 to 0 eV": 0.055, "0 to 0.3 eV": 0.003, "0 to 1.5 eV": 0.13}, "shares_at_the_fermi_level_percent": {"Sb 5p": 82, "Zn 3d": 4, "As 4s": 1, "the rest": 12}, "states_at_the_fermi_level_per_eV_per_atom_of_its_element": {"Zn 3d": 0.001, "Sb 5s": 0.0, "Sb 5p": 0.043, "As 4s": 0.001, "As 4p": 0.0}}, "structure": {"cell": {"a": 4.39, "c": 10.944}, "sites": [["Rb", "2g", 0, 0, 0.2422], ["Zn", "1c", "1/3", "2/3", 0], ["Zn", "1f", "2/3", "1/3", 0.5], ["Sb", "1d", "1/3", "2/3", 0.5], ["As", "1e", "2/3", "1/3", 0]], "relaxed_in": "r²SCAN+rVV10", "starting_structure": "a calculated one from the Open Quantum Materials Database"}, "ground_state": {"method": "r²SCAN+rVV10", "program": "our DFT code", "energy_above_hull_meV_per_atom": 27, "magnetic_order": "none"}, "notes_on_the_results": {"notes": ["Within 1.5 eV of the Fermi level the density of states, per eV and atom and averaged over about 0.1 eV, is highest (1.08) at −1.35 eV. It stays above half of that from −2.23 to −0.98 eV, which reaches beyond those 1.5 eV. Within 1.5 eV of the Fermi level it is lowest (0.003) at +0.15 eV.", "The remaining notes are on the crystal's structure and ground state.", "The ground state's bands, in r²SCAN+rVV10, touch or overlap only slightly, and that functional can close a real gap."]}, "run_times": {"this_property": ["Our DFT code, r²SCAN+rVV10 single point with density of states (6 atoms, 324 k-points, 1,734-point k-mesh for the density of states): 18 s on 16 vCPUs (Intel Xeon)."]}}